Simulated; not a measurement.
{"formula": "BiFeIrO6", "space_group": "P-31c", "property": "surface energy and work function", "of": {"face": "(1 0 -1 2)", "termination": "O, with O at 0.89 Å, O at 1.00 Å and O at 1.58 Å beneath it as cut"}, "method": {"name": "r²SCAN on a slab", "program": "dft", "known_error": "In our r²SCAN tests on four faces of Fe and Ni, work functions were 0.25 to 1.0 eV too low, and Fe's mean surface energy matched measurement; other magnets' are untested."}, "notes": ["The slab was started in the crystal's magnetic order, and no other was tried at the face.", "The surface stress is rough: in our test on one face of a metal, it went from 0.8 to 1.9 N/m with the mesh and the thickness.", "The moments are sizes, for each element's outermost atoms, however deep those lie. Each is within a sphere whose radius is about 0.4 of its atom's shortest bond, so a change in that bond at the face changes the value by that alone.", "The cut isn't flat, but goes round some atoms.", "The slab's atoms weren't shaken in DFT, so any distortion that orders the orbitals at the face may have been missed. In our tests with a U on six faces whose ions have a choice of orbitals, shaking lowered two surface energies, by 12 and 23%.", "The slab is bare and stoichiometric. A learned potential (PET-OMat) chose its cut and starting positions, from which r²SCAN relaxed it. A reconstruction may have been missed, and no other thickness was tried.", "The values leave out spin–orbit coupling.", "The remaining notes are on the crystal's structure and ground state.", "Without a U, r²SCAN can turn an insulating oxide or halide with moments into a metal.", "The magnetic orders were compared without spin–orbit coupling, which is strong on Ir, and can change which is lowest.", "r²SCAN can give a metal moments that are too large, or that the real one lacks, and can choose the wrong order."], "caution": "Some of these results are doubtful; see the notes after them.", "structure": {"cell": {"a": 5.337, "c": 8.431}, "sites": [["Bi", "2c", "1/3", "2/3", 0.25], ["Fe", "2b", 0, 0, 0], ["Ir", "2d", "2/3", "1/3", 0.25], ["O", "12i", 0.0323, 0.3497, 0.6238]], "relaxed_in": "r²SCAN", "starting_structure": "a calculated one from the Alexandria database", "slab": {"atoms": 72, "thickness_A": 12.5, "surface_cell": {"a": 5.34, "b": 12.51, "gamma": 90.0}}}, "values": {"surface_energy_J_per_m2": 0.69, "work_function_eV": 6.15, "tensile_surface_stress_averaged_over_directions_N_per_m": 1.5, "outer_atoms_move_out_from_slab_middle_A": {"O": -0.09}, "moment_within_spheres_of_topmost_atoms_μB": {"Ir": 0.24, "Fe": 3.63}, "their_moment_within_spheres_in_the_crystal_μB": {"Ir": 0.44, "Fe": 3.88}}, "ground_state": {"method": "r²SCAN", "program": "dft", "energy_above_hull_meV_per_atom": 141, "magnetic_order": "ferrimagnetic"}, "notes_on_the_results": {"notes": ["The cut breaks 9.0 Fe–O (2.07 Å) and 6.0 Bi–O (2.18 to 2.19 Å) bonds per nm², for the two new faces together.", "In r²SCAN+U (U = 2.5 eV on Fe) the crystal is a metal. Here it's relaxed and cut without the U, which our slabs keep only for closed shells, or for magnets with a clear gap. The slab's d or f electrons may still have settled in other orbitals than the crystal's, which isn't checked directly.", "Another cut of this face gives 0.69 J/m².", "The remaining notes are on the crystal's structure and ground state.", "The Ir ions lie on a symmetry axis and, by a rough count from the net moment, may have their d level partly filled. Uniform strains that split it led to no clearly lower state, but no run started from a Jahn–Teller distortion that alternates from ion to ion. So r²SCAN could have missed a gap that needs such a distortion, or an order of the orbitals or charges.", "Spin–orbit coupling takes the ground state's density of states at the Fermi level from 0.25 to 0.37 per eV per atom."]}, "run_times": {"this_property": ["The learned potential PET-OMat, first guess at the structure, which DFT may not use (18 atoms): 11 s on 4 vCPUs (Intel Xeon).", "The learned potential PET-OMat, screening and relaxations of candidate slabs, 4 runs: from 92 s (at most 96 atoms, 1 face) to 4.6 min (at most 96 atoms, 11 faces) on 16 vCPUs (Intel Xeon), summing to 11 min.", "r²SCAN relaxation in a fixed cell, 5 runs (spin-polarised, cell with vacuum): from 3.0 min (72 atoms, 28 k-points, 7 steps) to 12 min (54 atoms, 35 k-points, 11 steps) on 16 vCPUs (Intel Xeon), summing to 40 min.", "r²SCAN single point, 8 runs (spin-polarised): from 2.5 min (18 atoms, 1,155 k-points) to 13 min (72 atoms, 55 k-points, cell with vacuum) on 16 vCPUs (Intel Xeon), summing to 49 min.", "Together these used 27 vCPU-hours.", "These runs were for 5 cuts of its faces together."]}}